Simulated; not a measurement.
{"formula": "Bi12SiO20", "space_group": "I23", "property": "point defect", "of": {"defect": "Pb on Bi's site"}, "method": {"name": "DD-RSH-CAM supercell at one k-point, with the atoms held where r²SCAN left them after a search in PBEsol, and corrected for its size", "program": "VASP 6.6.1, with our DFT code for the band gap and the permittivities, and pydefect 0.10.1 for the correction", "known_error": "Four deep acceptors' levels were 0.4 to 1.2 eV deeper than measured."}, "notes": ["Charges from +1 to −1 were calculated, in a supercell of 66 atoms whose images lie 10.1 Å apart. There, at one mean-value k-point, away from Γ, VASP relaxed seven defect structures with PBEsol, and then, with r²SCAN, the best at each charge that the defect held. A relaxation stops, often at its first step in the second functional, once it is predicted to gain under 4 meV more in the first or 8 meV in the second, and that gain is counted. One that runs out of steps may have up to 50 meV left. The size correction (after Kumagai and Oba) uses a static permittivity of 42.", "VASP then ran DD-RSH-CAM on four of the defect's structures and on the perfect cell, with the atoms held. Those are the states that were stable in r²SCAN or might become so, and the hybrid hasn't tested any other charge. The valence-band top is the perfect cell's highest level, moved by r²SCAN's step from its k-point to the true top, and the gap of 4.3 eV is DD-RSH-CAM's by our DFT code. These values leave out spin–orbit coupling, which narrows the ground state's gap by 0.35 eV. DD-RSH-CAM's share of exact exchange falls from 100% at short range to 18% at long range, which is the inverse of the crystal's electronic permittivity, and is half way between at 0.4 Å.", "Spin–orbit coupling is left out, and could move a level in the 6p shell of Pb by half an eV or more, though hardly one in its 6s shell.", "Only the nearest neighbours are listed, so longer bonds may be left out.", "In our tests on nine oxides of Zn, Cd or main-group metals, DD-RSH-CAM's gap was always wider than the measured one, by 0.7 eV on average. So this gap may be too wide, and levels may lie nearer one edge or both than is given.", "The remaining notes are on the crystal's structure and ground state.", "With spin–orbit coupling a gap in r²SCAN is usually too narrow, so it needn't be nearer the real one than the gap without."], "caution": "Some of these results are doubtful; see the notes after them.", "structure": {"cell": {"a": 10.147}, "sites": [["Bi", "24f", 0.0162, 0.1759, 0.3178], ["Si", "2a", 0, 0, 0], ["O", "8c", 0.1972, 0.1972, 0.1972], ["O", "8c", 0.4061, 0.4061, 0.4061], ["O", "24f", 0.0136, 0.3667, 0.7503]], "relaxed_in": "r²SCAN", "starting_structure": "a measured one from the Crystallography Open Database"}, "values": {"host_band_gap_eV": 4.27, "stable_charges": [1, -1], "transition_levels": [{"charges": "+1/-1", "above_valence_band_eV": 1.35, "below_conduction_band_eV": 2.92}]}, "ground_state": {"method": "r²SCAN", "program": "our DFT code", "energy_above_hull_meV_per_atom": 0, "magnetic_order": "none"}, "notes_on_the_results": {"notes": ["As the Fermi level rises through the gap, the defect's charge goes from +1 to −1. (+1/−1) lies 1.35 eV above the valence-band top and 2.92 eV below the conduction-band bottom. It takes more than one electron at once (negative U), and there the charge 0 lies 0.16 eV higher.", "Counting from the valence-band top, the study from r²SCAN's energies, in HSE06's gap of 3.6 eV, has (+1/−1) at 0.89 eV. That puts (+1/−1) 2.72 eV below HSE06's conduction-band bottom.", "At a charge of −1, it has 3 O at 2.21 to 2.39 Å, where Bi had 3 O at 2.08 to 2.22 Å. At a charge of +1, it has 5 O at 2.07 to 2.32 Å, where Bi had 3 O at 2.08 to 2.22 Å.", "At a charge of 0, DD-RSH-CAM leaves a force of 1.0 eV/Å, net of any in the perfect cell, on an atom of a localised state that misses being stable by 0.16 eV, so that state might gain up to some tenths of an eV by relaxing.", "The remaining notes are on the crystal's structure and ground state.", "The ground state's band edges weren't searched for again with spin–orbit coupling, so its gap with that may be too wide.", "Without spin–orbit coupling, a wide gap in r²SCAN of an oxide of Bi is typically within about 10% of the measured edge of absorption."]}, "run_times": {"this_property": ["Our DFT code, r²SCAN DFPT permittivity and Born charges with their ground state (33 atoms, 3×3×3 k-mesh, further k-points of its own for the field's response): 54 s on 16 vCPUs (AMD EPYC).", "Our DFT code, RPA@r²SCAN dielectric matrix at one q-point with its ground state (33 atoms, 1 k-point, 2,179 empty bands, 100 eV screening cutoff): 66 s on 16 vCPUs (AMD EPYC).", "Our DFT code, DD-RSH-CAM single point (33 atoms, 3×3×3 k-mesh): 83 s on 16 vCPUs (AMD EPYC).", "Our DFT code, DD-RSH-CAM's screened stand-in single point with band energies (33 atoms, 3×3×3 k-mesh, bands at 2 k-points): 2.9 min on 16 vCPUs (AMD EPYC).", "Our DFT code, r²SCAN single point (33 atoms, 5×5×5 k-mesh): 23 s on 16 vCPUs (AMD EPYC).", "Our DFT code, HSE06 single point with band energies (33 atoms, 3×3×3 k-mesh, bands at 2 k-points): 2.2 min on 16 vCPUs (AMD EPYC).", "Our DFT code, r²SCAN single point with band energies (33 atoms, 32 k-points, bands at 4 k-points): 27 s on 4 vCPUs (AMD EPYC).", "Our DFT code, r²SCAN DFPT Γ-point phonons, permittivity and Born charges with their ground state (33 atoms, 3×3×3 k-mesh, further k-points of its own for the field's response): 2.7 min on 16 vCPUs (AMD EPYC).", "pydefect, finite-size charge corrections, 17 runs: 2 to 7 s each on 4 vCPUs, summing to 55 s.", "Its runs, timed or not, include those on the perfect crystal, and the semilocal search for the defect's structures."]}}